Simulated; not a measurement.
{"reaction": "[Hf(OH)₄(H₂O)₂] + H₃PO₄ ⇌ [Hf(HPO₄)(OH)₂(H₂O)₃] + H₂O", "what": "Exchange of hydroxide, oxide or water for H₃PO₄, to give Hf(IV) with 1 × phosphate, at a net charge of 0", "ligand": {"name": "phosphate", "as_a_neutral_molecule": "H₃PO₄", "SMILES_without_its_movable_protons,_and_with_its_donors_numbered": "[O-:1]P([O-:2])([O-:3])=[O:4]"}, "about": "An equilibrium in water at 25 °C and infinite dilution, of the sort that decides what wet etches, cleans and polishes dissolve and keep in solution. A complex here has one central atom, and is given in its lowest form found, with whatever number of bound waters that has. Ions and ligands are crossed to fill series, so many of these species would really precipitate, polymerise or react further, or form too slowly to be seen, and none of that is considered.", "series": ["Exchange of hydroxide, oxide or water for H₃PO₄, to give M(IV) with 1 × phosphate, at a net charge of 0", "Exchange of hydroxide, oxide or water for L, with a charge of 0, to give Hf(IV) with 1 × L, at a net charge of 0", "Exchange of hydroxide, oxide or water for H₃PO₄, to give Hf(IV) with n × phosphate, at a net charge of 0", "Exchange of hydroxide, oxide or water for H₃PO₄, to give Hf(IV) with 1 × phosphate, at a net charge of q"], "method": {"solvent": "There are two models of the water, both inside a continuum. The fuller one gives each solute 12 explicit outer waters, beyond any that are bound to its centre. The other has no outer waters. The continuum has no hydrogen bonds, and hydrates small or highly charged ions too weakly, so without outer waters a reaction that neutralises charge is often too favourable by many powers of ten.", "structures": "The learned potential OrbMol-v2, with a cheap continuum and corrections from DFT, searched the number of bound waters, the donors, the protons' places, the shape and the conformation. The lowest forms were then relaxed in B3LYP-D4 by PySCF, in C-PCM water with SMD's radii, with def2-SVP on H to F, def2-TZVP on heavier atoms (less the main groups' f functions), and diffuse functions on N, chalcogens and halogens. They were ranked by their free energy in ωB97M-V, the main method, less 8 kJ/mol for each bound water, which is our estimate of its gain from outer waters. The lowest was given outer waters, as were any close second and any likely form with one or two more bound waters, which may last only among outer ones. The lowest of those was then taken, by that method and the potential's vibrations, or by DFT's own where those were in doubt. It's used in every method. The model with no outer waters uses the form from which that cluster was begun, which needn't be its own lowest. Except under its clusters, a species is described below as it is with no outer waters.", "outer_waters": "The learned potential searched about 250 arrangements of the outer waters on that form, and B3LYP-D4 relaxed the whole of the likeliest cluster in which the solute keeps its protons and ligands. Its vibrations are from one-sided differences of DFT's forces, less the potential's estimate of their anharmonic error. A solute X has the chemical potential of X(H₂O)₁₂, less that of (H₂O)₁₂ at a twelfth of the liquid's concentration. One minimum so stands for the liquid's many arrangements. Bound waters may come off as it relaxes, which leaves more than 12 outer ones, and those further ones are subtracted at water's own chemical potential. The solute's conformation isn't searched again among the waters, so it may keep an inner hydrogen bond that they would really open. A free ligand, or an ion with only water's ligands, usually has the mean of two or three independent searches. Any CCSD(T) value with outer waters is ωB97M-V's, plus what CCSD(T) changes in the reaction without them, in which each proton is for this counted as H₃O⁺ less H₂O. There is none if a species has another form among the waters.", "free_energies": "All methods share the terms for nuclear motion: a rigid rotor with B3LYP-D4's unscaled harmonic vibrations, from differences of its forces, with Grimme's free-rotor entropy for modes under about 100 cm⁻¹. Small imaginary wavenumbers, which waters' nearly free turns often give, count as real. The terms include the spin's multiplicity and the symmetry number, which for a complex and its clusters is that of its donors on the nearest ideal polyhedron, halved if it's chiral and its ligand isn't. A linear complex has the whole molecule's, if that is larger. Other forms, conformers and orbital degeneracy aren't counted. Solutes are at 1 mol/L, and water is the pure liquid.", "stand_ins": "So it searched again, with a closed-shell element standing in for the centre, for the outer waters of [Hf(OH)₄(H₂O)₂], and for the outer waters of [Hf(HPO₄)(OH)₂(H₂O)₃]. DFT relaxed both results with the real element, and the second was taken if it was clearly lower or a new form.", "energies": "Final energies are single points by PySCF, in the def2-TZVPD basis with density fitting, in SMD's continuum of water at 25 °C, with SMD18's radii for Br and I and at least 2 Å for each metal. Elements past Kr have def2's scalar-relativistic core potentials, and there is no other relativity, no spin–orbit coupling and no counterpoise correction. The second continuum is C-PCM, with 1.2 times the van der Waals radii (1.32 Å for H, and at least 2.4 Å for metals) and no surface tensions. The values in a vacuum are on the same structures. There most ions with two or more negative charges don't bind their last electrons, which only the basis holds in. CCSD(T) is a composite estimate of its basis limit in a vacuum, with ωB97M-V's solvation energy added: Hartree–Fock in quadruple zeta, MP2's correlation extrapolated from triple and quadruple zeta (both by PySCF), and Psi4's DLPNO-CCSD(T) less its local MP2 in triple zeta, with its normal cut-offs, but for a tight one on pairs and looser ones on triples. The bases are jun-cc-pV(n+d)Z for H, B to F and Al to Cl, cc-pwCVnZ for the d block, and aug-cc-pwCVnZ less its highest diffuse shell for the heavier p block, with core potentials from Cu on. The d block's outer cores and the heavier p block's d shells are correlated, and other cores are frozen. On 14 small reactions of ours, the local approximation was 0.014 eV (0.6% of their mean size) from canonical CCSD(T) on average, and at most 0.04 eV (3%), and bound every complex a little too weakly. ωB97M-V was repeated in def2-QZVPPD, as a check of the basis. Psi4 repeated ωB97M-V as a second code, with PCMSolver's IEF-PCM on the same spheres, in the median of five tilings. It began from PySCF's orbitals in a small basis, and took from PySCF SMD's surface tensions and any core potentials' integrals.", "water": "With outer waters, a water molecule's chemical potential is the step from (H₂O)₁₂ to (H₂O)₁₃, by the means of about 16 searches of each. Without them, it's that of one molecule in the continuum, at 55.34 mol/L.", "properties": "Charges, spins and Wiberg's bond orders are of ωB97M-V's orbitals in SMD, in intrinsic atomic orbitals that are built on the free atoms' Hartree–Fock orbitals. The frontier levels are that calculation's too, where the lowest empty one is often a diffuse state, and the dipole is about the centre of mass.", "tests": "Of 464 species that were searched again with twice the starts, 13 came out over 14 kJ/mol lower with outer waters, which is 2.5 powers of ten in a constant, and 13 as much higher. The largest fall was 25 kJ/mol. Of 925 searches of outer waters on ions that had several, 1 ended over 25 kJ/mol above their middle one, or the lower of two. Such a stray is left out, but wouldn't be noticed in a complex with a ligand, which nearly always has only one. In 189 reactions with no outer waters, ωB97M-V/def2-QZVPPD was 2.9 kJ/mol from the main method on average (4.2% of their free energies' mean size). In 189 reactions with no outer waters, ωB97M-V by Psi4 was 0.9 kJ/mol from the main method on average (1.3% of their free energies' mean size).", "runs": "The runs below include those on rival forms, whose warnings needn't apply to the forms that are used."}, "results": [{"model": "with 12 outer waters", "equation": "[Hf(OH)₄(H₂O)₂] + H₃PO₄ ⇌ [Hf(HPO₄)(OH)₂(H₂O)₃] + H₂O", "known_error": "We found too few measured constants of this sort to check it. As a rough guide, this is the check of our binding constants. Against 553 binding constants that were measured, or follow from measured constants, ωB97M-V's values with 12 outer waters were 2.5 powers of ten off on average (50% of their mean size), with a mean error of +1.8.", "scatter": "Independent searches of one solute's outer waters scatter by about 6 kJ/mol, which here is a standard deviation of about 1.3 in the value.", "log₁₀ K of exchange": {"ωB97M-V": 9.5, "PBE0-D3(BJ)": 6.8, "r²SCAN-D4": 7.0, "CCSD(T)": 9.7}, "agreement": "The 4 methods agree in sign, and span 2.9, or 31% of ωB97M-V's value. They share the structures and the model of the water, whose errors aren't in that spread."}, {"model": "with no outer waters", "equation": "[Hf(OH)₄(H₂O)₂] + H₃PO₄ ⇌ [Hf(HPO₄)(OH)₂(H₂O)₃] + H₂O", "known_error": "We found too few measured constants of this sort to check it. As a rough guide, this is the check of our binding constants. Against 553 binding constants that were measured, or follow from measured constants, ωB97M-V's values with no outer waters were 9.3 powers of ten off on average (185% of their mean size), with a mean error of +9.3.", "log₁₀ K of exchange": {"ωB97M-V": 11.1, "PBE0-D3(BJ)": 10.4, "r²SCAN-D4": 10.7, "LC-ωPBE-D3(BJ)": 11.4, "CCSD(T)": 11.4}, "agreement": "The 5 methods agree in sign, and span 1.0, or 9% of ωB97M-V's value. They share the structures and the model of the water, whose errors aren't in that spread.", "in_another_continuum": {"ωB97M-V in C-PCM": 9.4}, "repeats": {"ωB97M-V": 11.14, "ωB97M-V/def2-QZVPPD": 11.04, "ωB97M-V by Psi4": 10.95}}], "free_energy's_parts_kJ_per_mol": {"ωB97M-V energy in a vacuum": -45.5, "ωB97M-V SMD solvation": -51.9, "B3LYP-D4 nuclear motion, with spin and symmetry": 33.9, "total with no outer waters": -63.6, "ωB97M-V change to the model with outer waters": 9.5, "total with 12 outer waters": -54.1}, "species": [{"species": "[Hf(OH)₄(H₂O)₂]", "spin": "singlet", "coordination_number": 6, "shape": "distorted octahedral", "opposite_each_other": ["H₂O and OH", "H₂O and OH", "OH and OH"], "bonds_to_the_centre": [{"donor": "OH", "B3LYP-D4_lengths_Å": [2.021, 2.024, 2.038, 2.04], "ωB97M-V_bond_orders": [0.82, 0.81, 0.76, 0.76]}, {"donor": "H₂O", "B3LYP-D4_lengths_Å": [2.356, 2.368], "ωB97M-V_bond_orders": [0.29, 0.28]}], "ωB97M-V_charges_e": {"Hf": 1.69, "H₂O, on average": 0.17, "OH, on average": -0.51}, "most_positive_proton": {"on": "O", "ωB97M-V_charge_e": 0.435, "B3LYP-D4_bond_length_Å": 0.971}, "ωB97M-V_levels_eV": {"highest filled": -10.552, "lowest empty": 0.599}, "ωB97M-V_dipole_D": 15.72, "ωB97M-V_SMD_solvation_energy_kJ_per_mol": -217.2, "CCSD_T1_diagnostic": 0.015, "B3LYP-D4_zero_point_energy_kJ_per_mol": 253.5, "symmetry_number": 2, "searched": {"relaxations by the learned potential": 264, "constitutions ranked by DFT": 9, "forms that DFT began to relax": 6}, "other_forms": [{"form": "[Hf(OH)₄(H₂O)]", "spin": "singlet", "shape": "trigonal bipyramidal", "donors": {"OH": 4, "H₂O": 1}, "free_energy_above_it_with_no_outer_waters_kJ_per_mol": {"ωB97M-V": 10.7, "PBE0-D3(BJ)": 4.7, "r²SCAN-D4": 11.2, "LC-ωPBE-D3(BJ)": 7.1}}], "its_clusters_with_outer_waters": [{"hydrogen_bonds_given_to_the_outer_waters": 7, "hydrogen_bonds_taken_from_them": 5, "ωB97M-V_charge_on_them_e": 0.03, "B3LYP-D4_bonds_to_the_centre_Å": {"OH": [1.998, 2.036, 2.067, 2.097], "H₂O": [2.283, 2.369]}, "ωB97M-V_chemical_potential_less_that_with_no_outer_waters_kJ_per_mol": -18.2}, {"hydrogen_bonds_given_to_the_outer_waters": 8, "hydrogen_bonds_taken_from_them": 5, "ωB97M-V_charge_on_them_e": 0.0, "B3LYP-D4_bonds_to_the_centre_Å": {"OH": [2.013, 2.021, 2.071, 2.114], "H₂O": [2.293, 2.334]}, "ωB97M-V_chemical_potential_less_that_with_no_outer_waters_kJ_per_mol": -17.4}, {"hydrogen_bonds_given_to_the_outer_waters": 6, "hydrogen_bonds_taken_from_them": 4, "ωB97M-V_charge_on_them_e": 0.13, "B3LYP-D4_bonds_to_the_centre_Å": {"OH": [2.0, 2.057, 2.061, 2.087], "H₂O": [2.28, 2.326]}, "ωB97M-V_chemical_potential_less_that_with_no_outer_waters_kJ_per_mol": -18.5}]}, {"species": "H₃PO₄", "spin": "singlet", "the_ligands'_movable_protons_are_on": {"phosphoryl O": 3}, "most_positive_proton": {"on": "O", "ωB97M-V_charge_e": 0.447, "B3LYP-D4_bond_length_Å": 0.974}, "ωB97M-V_most_negative_donor's_charge_e": -1.07, "ωB97M-V_levels_eV": {"highest filled": -11.411, "lowest empty": 0.732}, "ωB97M-V_dipole_D": 5.22, "ωB97M-V_SMD_solvation_energy_kJ_per_mol": -77.8, "CCSD_T1_diagnostic": 0.0125, "B3LYP-D4_zero_point_energy_kJ_per_mol": 125.3, "symmetry_number": 1, "searched": {"relaxations by the learned potential": 176, "constitutions ranked by DFT": 1, "forms that DFT began to relax": 5}, "its_clusters_with_outer_waters": [{"hydrogen_bonds_given_to_the_outer_waters": 3, "hydrogen_bonds_taken_from_them": 3, "ωB97M-V_charge_on_them_e": 0.23, "ωB97M-V_chemical_potential_less_that_with_no_outer_waters_kJ_per_mol": -22.8}, {"hydrogen_bonds_given_to_the_outer_waters": 3, "hydrogen_bonds_taken_from_them": 5, "ωB97M-V_charge_on_them_e": 0.2, "ωB97M-V_chemical_potential_less_that_with_no_outer_waters_kJ_per_mol": -31.6}, {"hydrogen_bonds_given_to_the_outer_waters": 3, "hydrogen_bonds_taken_from_them": 4, "ωB97M-V_charge_on_them_e": 0.23, "ωB97M-V_chemical_potential_less_that_with_no_outer_waters_kJ_per_mol": -32.0}]}, {"species": "[Hf(HPO₄)(OH)₂(H₂O)₃]", "spin": "singlet", "coordination_number": 7, "shape": "pentagonal bipyramidal", "opposite_each_other": ["H₂O and OH", "H₂O and phosphoryl O of HPO₄"], "bonds_to_the_centre": [{"donor": "phosphoryl O of HPO₄", "B3LYP-D4_lengths_Å": [2.191, 2.202], "ωB97M-V_bond_orders": [0.5, 0.48]}, {"donor": "OH", "B3LYP-D4_lengths_Å": [1.994, 2.031], "ωB97M-V_bond_orders": [0.87, 0.79]}, {"donor": "H₂O", "B3LYP-D4_lengths_Å": [2.311, 2.312, 2.313], "ωB97M-V_bond_orders": [0.33, 0.34, 0.31]}], "ωB97M-V_charges_e": {"Hf": 1.71, "HPO₄": -1.35, "H₂O, on average": 0.19, "OH, on average": -0.47}, "the_ligands'_movable_protons_are_on": {"phosphoryl O": 1}, "most_positive_proton": {"on": "O", "ωB97M-V_charge_e": 0.444, "B3LYP-D4_bond_length_Å": 0.971}, "ωB97M-V_levels_eV": {"highest filled": -10.443, "lowest empty": 0.543}, "ωB97M-V_dipole_D": 24.85, "ωB97M-V_SMD_solvation_energy_kJ_per_mol": -316.1, "CCSD_T1_diagnostic": 0.0148, "B3LYP-D4_zero_point_energy_kJ_per_mol": 330.7, "symmetry_number": 0.5, "searched": {"relaxations by the learned potential": 660, "constitutions ranked by DFT": 88, "forms that DFT began to relax": 14}, "other_forms": [{"form": "[Hf(H₂PO₄)(OH)₃(H₂O)₂]", "spin": "singlet", "shape": "octahedral", "donors": {"phosphoryl O of H₂PO₄": 1, "OH": 3, "H₂O": 2}, "the_ligands'_movable_protons_are_on": {"phosphoryl O": 2}, "free_energy_above_it_with_no_outer_waters_kJ_per_mol": {"ωB97M-V": 1.1, "PBE0-D3(BJ)": -6.6, "r²SCAN-D4": -1.9, "LC-ωPBE-D3(BJ)": -1.7}}, {"form": "[Hf(HPO₄)(OH)₂(H₂O)₃]", "spin": "singlet", "shape": "octahedral", "donors": {"phosphoryl O of HPO₄": 1, "H₂O": 3, "OH": 2}, "the_ligands'_movable_protons_are_on": {"phosphoryl O": 1}, "free_energy_above_it_with_no_outer_waters_kJ_per_mol": {"ωB97M-V": 9.4, "PBE0-D3(BJ)": 0.7, "r²SCAN-D4": 5.1, "LC-ωPBE-D3(BJ)": 5.3}}], "B3LYP-D4_harmonic_wavenumbers_cm⁻¹": "56 64 88 108 112 129 145 159 166 172 179 187 195 212 232 235 255 278 282 297 316 326 331 376 386 394 395 431 490 513 523 533 561 566 587 605 627 824 955 962 1026 1208 1567 1568 1573 3738 3740 3748 3751 3816 3816 3826 3827 3839", "B3LYP-D4_atoms_Å": "Hf 0.000 0.000 0.000; O -1.183 -1.628 0.868; P -2.557 -1.266 0.235; O -2.131 0.005 -0.555; O -2.938 -2.416 -0.830; O -3.724 -1.146 1.148; O 1.996 0.995 -0.608; O -0.216 1.283 1.511; O 1.489 -1.202 0.681; O 0.209 -1.198 -1.968; O -0.387 1.714 -1.500; H 2.088 1.961 -0.554; H 0.335 1.320 2.304; H 0.211 1.888 -2.246; H 1.222 -2.051 1.060; H -0.180 -0.853 -2.788; H -2.242 -2.582 -1.489; H -1.285 1.666 -1.870; H 2.751 0.617 -0.127; H 1.071 -1.575 -2.208", "forms_compared_with_outer_waters": {"about": "Each is from its own search, and as DFT left it. Their free energies are by ωB97M-V and the learned potential's vibrations, and are unsure by about 10 kJ/mol. ", "forms": [{"form": "[Hf(HPO₄)(OH)₂(H₂O)₃]", "spin": "singlet", "shape": "pentagonal bipyramidal", "donors": {"phosphoryl O of HPO₄": 2, "H₂O": 3, "OH": 2}, "the_ligands'_movable_protons_are_on": {"phosphoryl O": 1}, "free_energy_kJ_per_mol": 0}, {"form": "[Hf(HPO₄)(OH)₂(H₂O)₄]", "spin": "singlet", "shape": "dodecahedral", "donors": {"phosphoryl O of HPO₄": 2, "H₂O": 4, "OH": 2}, "the_ligands'_movable_protons_are_on": {"phosphoryl O": 1}, "free_energy_kJ_per_mol": 4}, {"form": "[Hf(H₂PO₄)(OH)₃(H₂O)₂]", "spin": "singlet", "shape": "octahedral", "donors": {"phosphoryl O of H₂PO₄": 1, "OH": 3, "H₂O": 2}, "the_ligands'_movable_protons_are_on": {"phosphoryl O": 2}, "free_energy_kJ_per_mol": 15}]}, "its_clusters_with_outer_waters": [{"hydrogen_bonds_given_to_the_outer_waters": 8, "hydrogen_bonds_taken_from_them": 6, "ωB97M-V_charge_on_them_e": 0.19, "B3LYP-D4_bonds_to_the_centre_Å": {"phosphoryl O of HPO₄": [2.184, 2.22], "OH": [2.014, 2.09], "H₂O": [2.235, 2.283, 2.289]}, "ωB97M-V_chemical_potential_less_that_with_no_outer_waters_kJ_per_mol": -46.3}], "the_first_cluster's_B3LYP-D4_atoms_Å": "Hf 0.000 0.000 0.000; O -1.036 -1.405 1.371; P -2.467 -1.247 0.793; O -2.126 -0.298 -0.400; O -2.968 -2.643 0.230; O -3.524 -0.717 1.710; O 1.875 1.080 -0.727; O -0.059 1.385 1.461; O 1.581 -1.209 0.639; O 0.228 -1.262 -1.896; O -0.563 1.567 -1.492; H 1.767 2.075 -0.701; H 0.775 1.799 1.773; H -0.106 1.677 -2.360; H 1.299 -1.964 1.175; H -0.190 -0.984 -2.758; H -2.309 -3.081 -0.395; H -1.471 1.957 -1.534; H 2.673 0.887 -0.187; H 1.162 -1.554 -2.062; O -3.057 2.609 -1.421; H -3.532 2.346 -0.590; H -3.315 3.524 -1.607; O 2.415 2.667 2.104; H 2.977 1.896 1.877; H 2.377 3.184 1.280; O 2.771 -2.079 -1.641; H 2.504 -1.790 -0.730; H 3.448 -1.445 -1.920; O 0.652 1.663 -3.931; H 0.052 0.926 -4.201; H 1.526 1.254 -3.834; O -3.320 0.105 -2.787; H -3.410 1.070 -2.667; H -2.952 -0.163 -1.909; O -1.051 -0.443 -4.114; H -1.944 -0.227 -3.720; H -1.211 -1.067 -4.838; O 3.670 0.304 1.243; H 4.534 -0.104 1.084; H 2.988 -0.418 1.161; O -0.951 3.845 0.697; H -1.620 3.711 0.006; H -0.741 2.925 1.004; O 1.000 4.357 -3.200; H 0.837 3.464 -3.569; H 1.694 4.739 -3.758; O -1.146 -3.663 -1.375; H -1.504 -3.978 -2.219; H -0.633 -2.853 -1.599; O -4.268 1.827 0.908; H -5.235 1.822 0.858; H -4.022 0.914 1.203; O 1.568 3.750 -0.561; H 1.452 4.035 -1.499; H 0.676 3.872 -0.156"}], "run_times": ["a search by a learned potential (OrbMol-v2, with a cheap continuum), with single points by B3LYP-D4 in C-PCM water in PySCF, 3 runs (3 to 18 atoms): 18 to 164 s each on 8 vCPUs (AMD EPYC).", "relaxation of the likeliest forms by B3LYP-D4 in C-PCM water, in PySCF, 3 runs (18 to 23 atoms): 314 to 786 s each on 8 vCPUs (AMD EPYC).", "a search by a learned potential (OrbMol-v2, with a cheap continuum), with single points and forces by B3LYP-D4 in C-PCM water in PySCF (21 atoms): 214 s on 8 vCPUs (AMD EPYC).", "relaxation of the likeliest forms by B3LYP-D4 in C-PCM water, in PySCF, 2 runs (3 to 8 atoms): 17 to 136 s each on 4 vCPUs (AMD EPYC).", "vibrations by B3LYP-D4 in C-PCM water, in PySCF, 3 runs (3 to 12 atoms): 5 to 464 s each on 4 vCPUs (AMD EPYC).", "def2-TZVPD single points in PySCF, in four functionals in SMD water, and in ωB97M-V also in C-PCM and a vacuum, 17 runs (3 to 23 atoms): 11 to 926 s each on 4 vCPUs (AMD EPYC, Intel Xeon).", "vibrations by B3LYP-D4 in C-PCM water, in PySCF, 4 runs (15 to 20 atoms): 211 to 593 s each on 16 vCPUs (AMD EPYC).", "a search for forms with more bound waters by a learned potential (OrbMol-v2, with a cheap continuum), with single points by B3LYP-D4 in C-PCM water in PySCF, 2 runs (21 to 23 atoms): 58 to 96 s each on 8 vCPUs (AMD EPYC).", "a search of outer waters by a learned potential (OrbMol-v2, with a cheap continuum), 9 runs (44 to 59 atoms): 575 to 1,162 s each on 32 vCPUs (AMD EPYC, Intel Xeon).", "relaxation with outer waters by B3LYP-D4 in C-PCM water, in PySCF, 13 runs (44 to 56 atoms): 554 to 1,146 s each on 16 vCPUs (AMD EPYC, Intel Xeon).", "a search of outer waters by a learned potential (OrbMol-v2, with a cheap continuum), with a closed-shell stand-in for the centre, 6 runs (51 to 59 atoms): 645 to 2,129 s each on 32 vCPUs (AMD EPYC, Intel Xeon).", "vibrations with outer waters by B3LYP-D4 in C-PCM water, in PySCF, 12 runs (44 to 56 atoms): 1,465 to 2,496 s each on 32 vCPUs (AMD EPYC, Intel Xeon).", "def2-TZVPD single points in PySCF, in three functionals in SMD water, 6 runs (44 to 51 atoms): 518 to 1,152 s each on 16 vCPUs (AMD EPYC, Intel Xeon).", "a search by a learned potential (OrbMol-v2, with a cheap continuum), with single points by B3LYP-D4 in C-PCM water in PySCF (26 atoms): 442 s on 16 vCPUs (AMD EPYC).", "a search by a learned potential (OrbMol-v2, with a cheap continuum), with single points and forces by B3LYP-D4 in C-PCM water in PySCF, 2 runs (26 atoms): 387 to 666 s each on 16 vCPUs (AMD EPYC, Intel Xeon).", "def2-TZVPD single points in PySCF, in three functionals in SMD water, 3 runs (56 to 59 atoms): 872 to 985 s each on 32 vCPUs (AMD EPYC, Intel Xeon).", "relaxation with outer waters by B3LYP-D4 in C-PCM water, in PySCF, 2 runs (59 atoms): 1,104 to 1,257 s each on 32 vCPUs (AMD EPYC).", "ωB97M-V/def2-QZVPPD single point in SMD water, in PySCF, 3 runs (3 to 15 atoms): 8 to 213 s each on 4 vCPUs (AMD EPYC).", "ωB97M-V/def2-QZVPPD single point in SMD water, in PySCF (20 atoms): 352 s on 8 vCPUs (Intel Xeon)."]}